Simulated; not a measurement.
{"formula": "ZnGa2Te2Se2", "space_group": "C2", "property": "large polarons", "method": {"name": "r²SCAN+rVV10, by Fröhlich's model and Feynman's solution of it, from the band masses, the Born charges and the vibrations at Γ, with the response to a field in r²SCAN", "program": "dft", "known_error": "In our tests on six simple semiconductors and halides, the electrons' coupling lay within 20% of the value that follows from measurements in five (listed by Devreese, arXiv:cond-mat/0004497) and was half of it in CuCl (whose measured phonon we took from memory), and holes, edges of d or f bands and compounds of Pb, Bi or Po weren't tested."}, "notes": ["Spin–orbit coupling is left out. Where an edge is made of the levels of Te or Se, other than s levels, it can change that carrier's mass severalfold, and the other values change with the mass.", "Masses are in electron masses, at the polar phonons' energy from each band edge, and α is the Fröhlich coupling. The model leaves out short-range forces, which can trap a carrier whatever its α.", "Here k is in the reciprocal vectors of the cell that is given.", "The remaining notes are on the crystal's structure and ground state.", "The gap in r²SCAN+rVV10 is typically 20 to 30% too narrow, by our tests.", "With spin–orbit coupling a gap in r²SCAN+rVV10 is usually too narrow, so it needn't be nearer the real one than the gap without."], "caution": "Some of these results are doubtful; see the notes after them.", "structure": {"cell": {"a": 8.067, "b": 11.244, "c": 5.777, "beta": 133.87}, "sites": [["Zn", "2a", 0, 0, 0], ["Ga", "2a", 0, 0.5021, 0], ["Ga", "2b", 0, 0.266, 0.5], ["Te", "4c", 0.2274, 0.6418, 0.4989], ["Se", "4c", 0.2484, 0.375, 0.0052]], "relaxed_in": "r²SCAN+rVV10", "starting_structure": "a calculated one, made by putting other elements into a structure from the Materials Project or the Crystallography Open Database and relaxing it with the learned potential PET-OMat"}, "values": {"electron_frohlich_coupling": 0.353, "electron_polaron_binding_meV": 9.4, "electron_polaron_mass_m_e": 0.23, "hole_frohlich_coupling": 0.518, "hole_polaron_binding_meV": 14, "hole_polaron_mass_m_e": 0.33, "mean_longitudinal_polar_phonon_meV": 27}, "ground_state": {"method": "r²SCAN+rVV10", "program": "dft", "energy_above_hull_meV_per_atom": 20, "magnetic_order": "none"}, "notes_on_the_results": {"notes": ["ε∞ is 8.01 and ε₀ is 10.9, and 1/ε∞ − 1/ε₀, as a mean over directions, is 0.0331. The longitudinal polar modes that screen most lie between 16 and 31 meV.", "Electrons, at the zone-boundary point k = (1, 0, −0.5): the conductivity mass is 0.21, and α uses ⟨√m⟩² = 0.22. Summed over the polar modes, α is 0.35, and with a mean phonon of 27 meV the length √(ħ/2mω) is 25.8 Å. The polaron is bound by 9.4 meV, and its mass is 0.23.", "Holes, at Γ: the conductivity mass is 0.28, and α uses ⟨√m⟩² = 0.45. Summed over the polar modes, α is 0.52, and with a mean phonon of 26 meV the length √(ħ/2mω) is 18.0 Å. The polaron is bound by 13.7 meV, and its mass is 0.33. With the band's anisotropy, the coupling is taken to add to the polaron's mass as α = 0.83 would in a round band. By direction and band, the masses run from about 0.10 to 3.0 or more, so one mass stands for them only roughly.", "With so narrow a calculated gap, ε∞ and a light band's mass can be far off, and the polarons' values with them."]}, "run_times": {"this_property": ["r²SCAN+rVV10 finite-difference Γ-point phonons with their ground state (7 atoms, 128 k-points): 2.4 min on 16 vCPUs (Intel Xeon).", "r²SCAN DFPT permittivity and Born charges with their ground state (7 atoms, 128 k-points, 432-point k-mesh for the density and further k-points of its own for the field's response): 2.5 min on 16 vCPUs (Intel Xeon).", "r²SCAN+rVV10 single point with band energies, 2 runs (7 atoms, 48 k-points, bands at 105 k-points): 19 to 20 s each on 16 vCPUs (Intel Xeon).", "Together these used 90 vCPU-minutes."]}}